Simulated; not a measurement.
{"formula": "BaCaVO(PO4)2", "space_group": "P2_1/c", "property": "magnetic ordering temperature, exchange couplings and magnons", "method": {"name": "r²SCAN+U (U = 1 eV on V) fit to collinear orders' energies, with a classical Monte Carlo", "program": "The DFT code and UppASD 6.0.2", "known_error": "On oxides and fluorides with a U it was mostly too low, and came within a quarter of the measured ordering temperature for 7 of 9 in our first test but only 1 of 11 in a second, where it gave 0.1 to 2 times the measured one, and it was far too high for a ferromagnetic iodide."}, "notes": ["These values belong to the calculated collinear order, which may well not be the real one, and another order would have others.", "The couplings are from the energies of collinear orders, with the relaxed crystal held. 14 runs were made, in cells of up to 112 atoms. The k-meshes have 8 to 18 points.", "The model leaves out anisotropy, which can hold a collinear order against a small gain.", "The Curie–Weiss temperature is much rougher than an ordering temperature, and can have the wrong sign where couplings compete.", "A coupling's neighbours are the number of such pairs that an atom of its first site has, on average.", "With the same couplings, quantum spins S would have mean-field and Curie–Weiss temperatures (S + 1)/S times as large as these classical ones.", "With a U the couplings and magnons may still be too strong. Classical spins order too low, which can hide that in the temperature.", "The remaining notes are on the crystal's structure and ground state.", "r²SCAN+U can choose the wrong magnetic order, or give one to a crystal that really has none.", "A U can give moments to a compound with one d electron that really has none, as it does the metal SrVO₃, and VO₂, whose ions really pair."], "caution": "Some of these results are doubtful; see the notes after them.", "structure": {"cell": {"a": 7.307, "b": 7.053, "c": 14.474, "beta": 101.62}, "sites": [["Ba", "4e", 0.1211, 0.2347, 0.0718], ["Ca", "4e", 0.3114, 0.0193, 0.8395], ["V", "4e", 0.3456, 0.5155, 0.8323], ["P", "4e", 0.038, 0.7235, 0.1994], ["P", "4e", 0.3779, 0.7241, 0.9989], ["O", "4e", 0.0033, 0.6179, 0.6268], ["O", "4e", 0.1359, 0.5482, 0.1744], ["O", "4e", 0.1522, 0.7141, 0.7979], ["O", "4e", 0.1615, 0.1793, 0.2806], ["O", "4e", 0.2387, 0.5599, 0.9753], ["O", "4e", 0.2837, 0.5827, 0.4956], ["O", "4e", 0.4536, 0.5301, 0.7457], ["O", "4e", 0.4785, 0.201, 0.4076], ["O", "4e", 0.4868, 0.7208, 0.915]], "relaxed_in": "r²SCAN+U (U = 1 eV on V)", "starting_structure": "a measured one from the Crystallography Open Database"}, "values": {"curie_temperature_K": null, "mean_field_temperature_K": null, "curie_weiss_temperature_K": 1.1, "model_keeps_the_order": false, "magnon_bandwidth_meV": null, "mean_spins_with_what_they_induce_μB": {"V": 1.0}, "chief_couplings": [{"pair": "V–V", "distance_Å": 4.93, "neighbours": 1, "J_meV": -0.02}, {"pair": "V–V", "distance_Å": 5.04, "neighbours": 2, "J_meV": 0.01}, {"pair": "V–V", "distance_Å": 6.23, "neighbours": 2, "J_meV": 0.14}, {"pair": "V–V", "distance_Å": 7.05, "neighbours": 2, "J_meV": -0.01}, {"pair": "V–V", "distance_Å": 7.31, "neighbours": 2, "J_meV": 0.0}, {"pair": "V–V", "distance_Å": 7.96, "neighbours": 2, "J_meV": 0.01}]}, "ground_state": {"method": "r²SCAN+U", "program": "dft", "energy_above_hull_meV_per_atom": 0, "magnetic_order": "ferromagnetic", "kind_of_order_is_decided_in_this_method": false}, "notes_on_the_results": {"notes": ["They are fitted to E = −Σ J e·e over pairs of unit vectors, so a positive J favours parallel spins. There are 7 couplings, out to 8.0 Å, which take in those of longer bonds. Of the couplings, 1 is too small to tell from none, and taken as none. The fit misses the energies by 0.00 meV per spin, where those energies span 0.33 meV per spin.", "All of one atom's couplings add up to: V +0.28 meV.", "Cooled in UppASD, the model ends in another collinear order, 0.01 meV per spin below this order. That gain is 7.9% of the cooled state's energy. In that state the V–V pairs at 4.93 Å that are parallel in this order have a mean cosine of −1.00, and the V–V pairs at 7.96 Å that are parallel in this order have a mean cosine of −1.00.", "In a classical Monte Carlo (UppASD) the cooled state orders at 0.48 K, against 1.2 K in mean field. Since that state isn't the collinear order that was calculated, neither of its temperatures is given as a value.", "The remaining notes are on the crystal's structure and ground state.", "The magnetic order is undecided, since the lowest states are too close to rank with confidence."]}, "run_times": {"this_property": ["r²SCAN+U single point, 14 runs (spin-polarised): from 18 s (56 atoms, 18 k-points) to 78 s (112 atoms, 12 k-points) on 16 vCPUs, summing to 10 min.", "UppASD, classical Heisenberg Monte Carlo temperature scan with the model's ground state (4 spins and 22 couplings per cell, supercells of some thousands of spins): 26 s on 16 vCPUs (AMD EPYC).", "Together these used 2.9 vCPU-hours."]}}